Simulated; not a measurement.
{"step": "SiH3N(CH3)2* → N(CH3)2* + SiH3*", "covered_by": "(EtCp)*, 5 in the cell, or 3.4 a nm²", "abbreviations": {"EtCp": "ethylcyclopentadienyl, C7H9"}, "face": "CoSi₂(111)", "about": "Part of a network of reactions for the thermal atomic layer deposition of CoSi2 on itself. The slab was cut from the crystal at rev-vdW-DF2's lattice (a = 5.349 Å), and is 10.7 Å thick, with its lowest 50% of atoms held and Si outermost. In rev-vdW-DF2 it had the lowest surface energy of 18 endings of 9 low-index faces that aren't polar, each in its smallest cell, at chemical potentials midway between those of the film's equilibria with its two neighbouring solids. In rev-vdW-DF2's tests of this slab with Cl, CO and an adatom, a finer k-mesh than the energies' moved an energy of adsorption by up to 0.02 eV (1.6%), a wider cell (where the site was the same) by 0.01 eV (1.2%), and more held layers by 0.09 eV (7.5%), where the percentages are of those energies' mean size.", "method": "Plane-wave PAW DFT in our DFT code. rev-vdW-DF2 made the structures and vibrations, from starts that learned potentials proposed, and r²SCAN+rVV10, optB88-vdW and RPBE are single points on those structures. optB88-vdW is close kin to rev-vdW-DF2, so their agreement shows little. RPBE has no dispersion, so it binds large fragments too weakly, to the slab and to each other. A star marks what is adsorbed. Energies are electronic, with no zero-point energy unless they say so. PET-MAD ran with D3 dispersion. The slab is Co48Si96, with its lowest 72 atoms held, in a cell of 1.49 nm² by 30 Å, with a dipole correction. Its k-mesh is 2×2 shifted for structures and 3×3 shifted for energies, which are extrapolated from a Gaussian smearing of 0.2 eV. Each energy had a search for lower electronic states. rev-vdW-DF2's also tested for a magnet, and the other methods have spin only where it found one. In a bond or a structure the slab's atoms are marked (s) and the layer's (l), and z is from the slab's highest atom under the layer alone. Atoms count as bonded within 1.22 times the sum of their covalent radii plus 0.1 Å, and hollows of different stacking aren't told apart. Wavenumbers are with the slab held still, so by the reduced mass the stretch of a bond to one of its atoms is too low, by up to about half where that atom is much the lighter. The layer is held still too, so the stretch of a heavy atom's bond to one of its light atoms can be several times too low. The layer's copies are spectators, and whatever the equation names is added to them. Every structure has that same count, which stay whole on the slab but are arranged anew, and its energy is taken against the layer alone, as its own search arranged it, which needn't be the lowest way. What is added can squeeze the spectators into the rest of a small cell, which can cost more than on a wide face at this coverage. Only a metal atom that is added, bare or in a complex, may bond to spectators, and not if one of its ligands is their like. Any other bond to one counts as another species, and so as another step. Whether such a layer would form, or last at a process's temperature, isn't tested here. Each reactant and product is at its lowest found, in a cell of its own with the whole layer. But SiH3N(CH3)2* was sought by landing the free molecule, so a lower form may lie behind a barrier. A path may pass through such a form, and the values still count from the given one.", "the_layer_alone_in_rev-vdW-DF2": {"copies_by_their_bonds": {"C to 1 Co and 1 Si (×2); C to 1 Si": 1, "C to 1 Co and 1 Si; C to 1 Si (×2)": 1, "C to 1 Co; C to 1 Co and 1 Si; C to 1 Si": 1, "C to 1 Co; C to 1 Si (×2)": 1, "C to 1 Si": 1}}, "search": "The learned potential PET-MAD began 18 scans and 40 guesses with the bonds half made, tried tops in 32 further arrangements of the spectators, and refined the lowest. DFT tried 1 of its lowest paths, and a lower one may exist. Moves between sites, of the spectators too, are taken to be faster than the step.", "known_errors": ["Against 15 barriers of small molecules on Ru, Rh, Ir and NiAl, derived from measurements (three are those of functionals that match molecular beams, one of them RPBE), the mean absolute error was 0.41 eV (46% of the mean size) in rev-vdW-DF2, 0.50 (55%) in r²SCAN+rVV10, 0.35 (39%) in optB88-vdW and 0.16 (18%) in RPBE. On average rev-vdW-DF2 put the 7 from the gas 0.56 eV (77%) too low, the 5 splittings on the surface 0.29 eV (31%) too low and the 3 recombinations 0.28 eV (22%) too high. In rev-vdW-DF2, 29 differences between them of over 0.2 eV (0.87 on average) were 58% off, and 86% had the right sign. So rev-vdW-DF2 missed our pass mark (0.2 eV and 25%, with differences under 50% off and 85% right in sign). RPBE met it. Trends between faces are barely tested. No measured case had a halogen, a precursor or a large ligand, or was on Mo or a silicide.", "That check is of clean faces. Among spectators only two values were checked, water's binding among O on Ru and CO's barrier to burning among O on Rh (with 0.44 of a layer, against the measured 0.5), and the mean absolute error was 0.18 eV (20% of the mean size) in rev-vdW-DF2, 0.33 (37%) in r²SCAN+rVV10, 0.18 (21%) in optB88-vdW and 0.27 (30%) in RPBE. These are too few for a pass.", "A lower arrangement may exist. A fragment that is no step's reactant has seldom had such a start.", "It found one for 1 of the 2 that had none.", "In 14 random cases with no spin in the narrower cells, VASP's r²SCAN+rVV10 gave the saddles' heights over their two ends within 0.008 eV of this program's on average (1.0% of their mean size), and 0.04 eV at worst."], "outcome": "The top is a saddle that was converged on DFT's forces, with a negative curvature along its mode. DFT relaxations from its two sides gave the structures before and after it. Those could stop at 0.05 eV/Å, so either may be a shelf and no true minimum.", "top_above_the_reactants_eV": {"covered": {"rev-vdW-DF2": 1.51, "r²SCAN+rVV10": 1.45, "optB88-vdW": 1.42, "RPBE": 2.71, "range": "1.29 eV, 73% of their mean size (0.09 eV without RPBE)"}}, "top_above_the_free_molecule_eV": {"covered": {"rev-vdW-DF2": 1.12, "r²SCAN+rVV10": 1.03, "optB88-vdW": 0.86, "RPBE": 2.93, "range": "2.07 eV, 139% of their mean size (0.26 eV without RPBE)", "signs": "agree"}}, "rates": {"about": "By transition-state theory, at kT/h over the highest in free energy of the top and the two sides, with no tunnelling, diffusion or count of equivalent paths. Where two fragments meet, a constant is per site, and is to be multiplied by both coverages. The adsorbate's atoms vibrate harmonically on a rigid slab, with imaginary modes and those under 50 cm⁻¹ raised to that, which understates the entropy of what is loosely bound. They leave out the layer's own vibrations and the entropy of its arrangements. The products apart have no energy here, so no rise to them is counted.", "°C": [200, 300, 400], "forward": {"rev-vdW-DF2_zero_point_change_to_the_top_eV": 0.04, "rev-vdW-DF2_prefactor_over_the_top_at_300_°C_per_s": "7.7e+09", "log10_rate_constant_per_s": {"rev-vdW-DF2": [-6.5, -3.7, -1.8], "r²SCAN+rVV10": [-5.9, -3.2, -1.3], "optB88-vdW": [-5.5, -2.9, -1.0], "RPBE": [-19.3, -14.3, -10.7], "range": [13.8, 11.4, 9.7], "range_without_RPBE": [1.0, 0.8, 0.8]}}, "from_the_gas": {"about": "Of an ideal gas that is trapped at every collision, and then either leaves or takes this step, on 15 sites a nm². It assumes a free way to where the path begins, which may be a ready hole in the layer, so the real chance may be orders of magnitude lower.", "collisions_per_site_and_s_at_10_Pa": [9300.0, 8500.0, 7800.0], "log10_chance_per_collision_if_the_way_in_is_free": {"rev-vdW-DF2": [-19.1, -16.8, -15.2], "r²SCAN+rVV10": [-18.2, -16.1, -14.6], "optB88-vdW": [-16.3, -14.5, -13.2], "RPBE": [-38.4, -32.8, -28.8], "range": [22.1, 18.3, 15.6], "range_without_RPBE": [2.8, 2.3, 2.0]}}}, "in_rev-vdW-DF2": {"apart": {"SiH3N(CH3)2*": "it lies clear of the slab", "SiH3*": "Si to 1 Co and 1 Si"}, "along_the_path": {"before": {"eV_against_the_top_on_the_structures_mesh": -0.43, "parting_N5–Si10_Å": 1.82, "bonded": "N to 1 Si"}, "top": {"eV_against_the_top_on_the_structures_mesh": 0.0, "parting_N5–Si10_Å": 1.98, "bonded": "N to 1 Si"}, "after": {"eV_against_the_top_on_the_structures_mesh": -0.83, "parting_N5–Si10_Å": 3.16, "bonded": "N to 1 Si; Si to 1 Co and 2 Si"}}, "at_the_top": {"bonds_to_the_slab_Å": {"N5–Si(s)": [1.95]}, "own_bonds_Å": {"C1–N5": 1.48, "N5–C6": 1.49, "N5–Si10": 1.98, "Si10–H11": 1.51, "Si10–H12": 1.49, "Si10–H13": 1.51}, "bader_charge_e": -0.31, "bader_charges_e": {"C1": 0.27, "N5": -1.47, "C6": 0.27, "Si10": 2.43}, "work_function_eV": {"the_layer_alone": 3.71, "with_it": 3.85}, "wavenumbers_cm-1": "191i 84 124 142 200 224 257 260 333 347 390 471 517 588 670 846 864 952 990 1036 1068 1091 1147 1186 1365 1394 1407 1424 1433 1455 1979 2032 2142 2925 2942 3014 3016 3053 3059", "to_the_nearest_spectators_Å": ["H8–H(l) 1.76", "H4–H(l) 2.21", "H4–C(l) 2.49"], "structure_Å": "C1 0.00 0.00 2.36; H2 -0.07 -0.10 3.45; H3 -0.97 -0.27 1.93; H4 0.25 1.03 2.09; N5 1.06 -0.90 1.85; C6 2.31 -0.45 2.52; H7 2.27 -0.69 3.60; H8 3.21 -0.89 2.06; H9 2.39 0.64 2.40; Si10 0.35 -2.68 2.32; H11 0.26 -4.18 2.14; H12 -1.04 -2.31 2.70; H13 1.20 -2.67 3.58; Si(s) 1.21 -0.80 -0.09; H(l) 3.08 -2.64 2.04; H(l) 0.99 2.75 3.26; C(l) -1.57 2.72 2.32"}}, "notes": ["SiH3N(CH3)2* is bound differently on the clean face (N to 1 Si), so the two faces' values are of unlike states.", "Some of the clean face's values are from a cell of another width.", "The clean face's top is no saddle.", "The two faces' tops are bound in unlike ways, so their difference includes a change of path.", "In RPBE the reactant lies above the free molecule at this structure, so barriers and rates from that state mean little there."], "notes_on_the_results": {"doubts": ["SiH3*, with the layer, moves an atom of the slab by about 0.79 Å, so it doesn't simply lie on the face as that was cut.", "The clean face's top moves an atom of the slab by 0.89 Å, so it doesn't simply lie on the face as that was cut."]}, "run_times": ["a search for a fragment's layers with the learned potential PET-MAD (272 atoms): 11,290 s on 16 vCPUs (AMD EPYC).", "anneals by molecular dynamics, and relaxations with a learned potential, and not DFT (224 atoms): 123 s on one shared H100.", "relaxations with a learned potential, and not DFT (224 atoms): 2 s on one shared H100.", "rev-vdW-DF2 relaxation of a slab in our DFT code, 4 runs (224 atoms): 333 to 843 s each on 16 vCPUs (AMD EPYC, Intel Xeon).", "rev-vdW-DF2 single point on a slab in our DFT code, with a search for lower electronic states, 3 runs (224 to 237 atoms): 294 to 541 s each on 32 vCPUs (AMD EPYC, Intel Xeon).", "a search for a fragment's poses with the learned potential PET-MAD (157 atoms): 1,300 s on 16 vCPUs (Intel Xeon).", "a search for a step's saddles with the learned potential PET-MAD, 2 runs (157 to 237 atoms): 6,371 to 6,605 s each on 16 vCPUs (Intel Xeon).", "a search for a fragment's poses among spectators with the learned potential PET-MAD (237 atoms): 3,746 s on 16 vCPUs (Intel Xeon).", "rev-vdW-DF2 search for a saddle and its ends in our DFT code, with the learned potential PET-MAD choosing the steps (237 atoms): 1,359 s on 16 vCPUs (Intel Xeon).", "r²SCAN+rVV10 single point on a slab in our DFT code, with a search for lower electronic states, 2 runs (224 to 237 atoms): 232 to 491 s each on 32 vCPUs (AMD EPYC, Intel Xeon).", "optB88-vdW single point on a slab in our DFT code, with a search for lower electronic states, 2 runs (224 to 237 atoms): 71 to 86 s each on 32 vCPUs (AMD EPYC).", "RPBE single point on a slab in our DFT code, with a search for lower electronic states, 2 runs (224 to 237 atoms): 40 to 67 s each on 32 vCPUs (AMD EPYC, Intel Xeon).", "rev-vdW-DF2 single point on a slab in our DFT code, with a search for lower electronic states (224 atoms): 77 s on 16 vCPUs (Intel Xeon).", "rev-vdW-DF2 force constants of an adsorbate by finite differences in our DFT code, 3 runs (237 atoms): 862 to 1,688 s each on 16 vCPUs (AMD EPYC, Intel Xeon)."]}